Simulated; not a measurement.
{"formula": "Mg2Rh3Sn2", "space_group": "R-3m", "property": "optical response and colour of a metal", "method": {"name": "r²SCAN", "program": "dft", "known_error": "In our tests on 21 metals, its reflectance near 633 nm missed the measured one by 4 percentage points in the median, but by 19 to 28 in copper, TiN and AuAl₂, and in an earlier test by 38 in VN."}, "notes": ["The spectrum is that of independent particles, without local fields or spin–orbit coupling. The free electrons' damping isn't calculated, but taken as 0.1 eV. The transitions between bands are smeared by 0.1 eV, and their lifetimes, which would smooth peaks and dips, are left out.", "A reflectance is a flat surface's at normal incidence, and the colour is that of its mirror reflection in daylight. They and ε are means over polarisations. The film is free-standing and has that mean ε, and the sunlight is AM1.5G. The sphere is far smaller than the wavelength, and a value for a range is a mean over photon energy. The dip is the lowest clear local minimum from 390 to 750 nm, and its place is only rough.", "The lowest plasmon is taken as the first energy at which ε₁ rises through zero with an ε₂ under 2, or under 5 if that zero is sharp. The strongest peak of energy loss can lie far higher. Over 8 eV ε₁ often grazes zero, so the plasmon can be many eV wide, and another zero could have counted. Its energy hasn't been tested against measurement."], "caution": "The crystal's structure or ground state is in some doubt; see the notes after the results.", "structure": {"cell": {"a": 4.49, "c": 21.172}, "sites": [["Mg", "6c", 0, 0, 0.1309], ["Rh", "3a", 0, 0, 0], ["Rh", "6c", 0, 0, 0.2609], ["Sn", "6c", 0, 0, 0.3894]], "relaxed_in": "r²SCAN", "starting_structure": "a calculated one from the Alexandria database"}, "values": {"unscreened_plasma_energy_of_free_electrons_eV": 4.96, "least_unscreened_plasma_energy_over_polarisations_eV": 3.31, "polarisation_of_plasmon_and_onset": "across c", "lowest_plasmon_eV": 15.85, "interband_onset_eV": null, "reflectance_percent": {"450 nm": 40, "550 nm": 53, "633 nm": 58, "650 nm": 59}, "permittivity_at_633_nm": {"ε1": -4.8, "ε2": 16}, "dip_in_reflectance": {"wavelength_nm": 390, "reflectance_percent": 34}, "interband_ε2": {"0.5 eV": 39, "0.75 eV": 15, "1 eV": 20, "1.25 eV": 21, "1.5 eV": 17, "2 eV": 15, "3 eV": 7.7, "5 eV": 7.3}, "plasmonic_quality_−ε1/ε2_at_633_nm": 0.31, "colour_CIELAB": {"L*": 78, "a*": -1, "b*": 13, "C*": 13}, "sunlight_absorbed_by_an_opaque_piece_percent": 42, "daylight_through_a_10_nm_film_percent": 34, "width_of_hyperbolic_range_eV": 0.0, "absorption_of_a_small_sphere_in_water_um2_per_um3": {"400 to 700 nm": 24, "700 to 1350 nm": 6.0}, "mean_interband_ε2_from_800_to_2500_nm": 20}, "ground_state": {"method": "r²SCAN", "program": "dft", "energy_above_hull_meV_per_atom": 65, "magnetic_order": "none"}, "notes_on_the_results": {"notes": ["The free electrons' plasma energy is 4.96 eV (5.6 across c and 3.3 along c). The plasmon is given for light polarised across c, where the crystal conducts best. That polarisation's ε₁ first rises through zero at 2.97 eV, but with an ε₂ of 7.3 that is too damped to count as a plasmon. The lowest zero that is sharp, or has little loss, is the plasmon at 15.85 eV.", "Up to 8 eV, the mean ε₂ of the transitions between bands has a local peak of 22 at 1.2 eV. For light polarised across c, the ε₂ of the transitions between bands is already over 1 at 0.3 eV, the lowest energy that is looked at, so no onset is given. A clear window, in which it stays under 1 just above the plasmon, is looked for only where the plasmon lies under 5 eV.", "At 633 nm, depending on the polarisation, it reflects 60% across c and 55% along c, a contrast of 5 points.", "The absorption of a small sphere of it in water has no strong, clear peak between 0.5 and 5 eV, but rises to 54 μm² per μm³ by 5 eV. The sphere's plasmon needs ε₁ near −3.5 and a small ε₂.", "From 0.80 eV to 1.91 eV, ε₁ is negative for one polarisation and positive for another, and that is the widest of several such stretches. But to count as hyperbolic it has to be larger in size than ε₂ in both, and no such range is 0.05 eV wide. Within that stretch it comes nearest at 1.24 eV, where ε is −16 + 24i across c and 11 + 18i along c.", "The remaining notes are on the crystal's structure and ground state.", "The crystal lies 65 meV per atom above another structure of this formula, one from OQMD in space group R3m."]}, "run_times": {"this_property": ["r²SCAN single point with independent-particle optics (7 atoms, 500 k-points, 103 bands, k·p interpolation between the k-points): 1.7 min on 4 vCPUs (Intel Xeon)."]}}